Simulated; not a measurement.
{"formula": "Sr5SeS4", "space_group": "C2/m", "property": "surface energy and band edges", "of": {"face": "(3 1 -2)", "termination": "Sr5SeS4, with Sr5SeS4 at 3.03 Å beneath it as cut"}, "method": {"name": "r²SCAN+rVV10 on a slab, with HSE06 for the band edges that are marked so", "program": "dft", "known_error": "In our tests on ten faces, ionisation energies were on average 0.4 eV off in HSE06 and 0.8 in r²SCAN, and up to 1.1 and 1.7 too low (MgO), and seven faces' affinities 0.3 and 0.4 eV off on average, and up to 0.9 and 1.2; the surface energy is untested."}, "notes": ["The cut breaks 8.7 Sr–S (3.00 to 3.03 Å) and 2.2 Sr–Se (3.08 Å) bonds per nm², for the two new faces together.", "The slab is bare and stoichiometric. A learned potential (PET-OMat) chose its cut and starting positions, from which r²SCAN+rVV10 relaxed it, with its middle held. A reconstruction may have been missed.", "The remaining notes are on the crystal's structure and ground state.", "The gap in r²SCAN+rVV10 is typically 20 to 30% too narrow, by our tests."], "structure": {"cell": {"a": 14.216, "b": 4.285, "c": 10.502, "beta": 119.5}, "sites": [["Sr", "2a", 0, 0, 0], ["Sr", "4i", 0.2019, 0, 0.8045], ["Sr", "4i", 0.3969, 0, 0.6034], ["Se", "2c", 0, 0, 0.5], ["S", "4i", 0.2007, 0, 0.2981], ["S", "4i", 0.4008, 0, 0.0996]], "relaxed_in": "r²SCAN+rVV10", "starting_structure": "a calculated one from the Alexandria database", "slab": {"atoms": 60, "thickness_A": 18.2, "surface_cell": {"a": 9.58, "b": 9.59, "gamma": 90.0}}}, "values": {"surface_energy_J_per_m2": 0.55, "ionisation_energy_eV": 4.79, "electron_affinity_eV": 2.06, "ionisation_energy_hse06_eV": 5.1, "electron_affinity_hse06_eV": 1.81, "gap_at_face_eV": 2.73, "tensile_surface_stress_averaged_over_directions_N_per_m": 0.9, "outer_atoms_move_out_from_slab_middle_A": {"Sr": -0.06, "S": -0.02, "Se": 0.11}}, "ground_state": {"method": "r²SCAN+rVV10", "program": "dft", "energy_above_hull_meV_per_atom": 5, "magnetic_order": "none"}, "run_times": {"this_property": ["The learned potential PET-OMat, first guess at the structure, which DFT may not use (10 atoms): 8 s on 4 vCPUs (AMD EPYC).", "The learned potential PET-OMat, screening and relaxations of candidate slabs, 3 runs (at most 128 atoms): from 33 s (1 face) to 2.1 min (18 faces) on 16 vCPUs, summing to 3.2 min.", "r²SCAN+rVV10 relaxation in a fixed cell, 6 runs (4 k-points, cell with vacuum): from 28 s (40 atoms, 5 steps) to 62 s (80 atoms, 5 steps) on 16 vCPUs (AMD EPYC), summing to 3.6 min.", "r²SCAN+rVV10 single point, 9 runs (cell with vacuum): from 11 s (50 atoms, 2 k-points) to 46 s (60 atoms, 9 k-points) on 16 vCPUs (AMD EPYC), summing to 3.4 min.", "r²SCAN+rVV10 single point, 3 runs (10 atoms): from 9 s (40 k-points) to 20 s (72 k-points) on 4 vCPUs (AMD EPYC), summing to 38 s.", "r²SCAN+rVV10 single point with band energies, 3 runs (cell with vacuum): from 71 s (60 atoms, 9 k-points, bands at 14 k-points) to 87 s (80 atoms, 4 k-points, bands at 14 k-points) on 16 vCPUs (AMD EPYC), summing to 3.8 min.", "r²SCAN+rVV10 single point with band energies, 2 runs (10 atoms, bands at 1 k-point): 6 s (30 k-points) and 7 s (36 k-points) on 4 vCPUs (AMD EPYC).", "HSE06 single point with band energies (10 atoms, 36 k-points, bands at 1 k-point): 14 s on 16 vCPUs (AMD EPYC).", "HSE06 single point, 3 runs (cell with vacuum): from 45 s (40 atoms, 3 k-points) to 87 s (40 atoms, 4 k-points) on 16 vCPUs (AMD EPYC), summing to 3.5 min.", "Together these used 4.8 vCPU-hours.", "These runs were for 3 cuts of its faces together."]}}